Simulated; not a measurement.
{"formula": "NbFe4Pd", "space_group": "F-43m", "property": "magnetic ground state among collinear orders", "method": {"name": "r²SCAN", "program": "dft", "known_error": "On metals of V to Ni other than oxides and halides in our tests, it told rightly whether a magnet has a net moment or is an antiferromagnet in 82 of 96, made strong magnets' net moments 14% too large on average, and gave moments to 13 of 22 that have no magnetic order. Its competing phases and elements may have used any of our builds. Put on one zero, their energies agreed within 0.13 meV per atom in nine of ten, but about one magnetic run in fifty ended in another state."}, "notes": ["The moments are spins alone, and a site's is that within a sphere whose radius is about 0.4 of its atom's shortest bond.", "Moments that are too large can reverse the polarisation's sign, as they do in iron.", "r²SCAN puts the magnetic metals Cr, Fe and Co too low in energy beside many of their compounds, so one that has been made can seem unstable, most of all where that element is among its competing phases.", "In our tests r²SCAN made most magnetic metals' net moments too large, a few by over half. A weak moment can be several times too large, and even a large one may not be real."], "caution": "Some of these results are doubtful; see the notes after them.", "structure": {"cell": {"a": 6.82}, "sites": [["Nb", "4a", 0, 0, 0], ["Fe", "16e", 0.6259, 0.6259, 0.6259], ["Pd", "4c", 0.25, 0.25, 0.25]], "relaxed_in": "r²SCAN", "starting_structure": "a calculated one from the Alexandria database"}, "values": {"magnetic_order": "ferrimagnetic", "kind_of_order_is_decided_in_this_method": true, "net_moment_μB_per_formula_unit": 9.06, "magnetisation_T": 1.33, "site_moments_μB": {"Nb": -0.9, "Fe": 2.62, "Pd": 0.21}, "spin_polarisation_at_fermi_level_percent": -13, "list_of_orders": [{"order": "parallel spins on Fe with Nb opposed", "energy_meV_per_magnetic_atom": 0}, {"order": "spins opposed in none of the Fe–Fe pairs at 2.39 Å and half at 2.43 Å", "energy_meV_per_magnetic_atom": 128}, {"order": "spins opposed in none of the Fe–Fe pairs at 2.39 Å and 2/3 at 2.43 Å", "energy_meV_per_magnetic_atom": 179}, {"order": "spins opposed in half of the Fe–Fe pairs at 2.39 Å and none at 2.43 Å", "energy_meV_per_magnetic_atom": 200}]}, "ground_state": {"method": "r²SCAN", "program": "dft", "energy_above_hull_meV_per_atom": 52}, "notes_on_the_results": {"notes": ["By their coarse meshes of k-points, the list's energies can be several meV off.", "The polarisation is averaged over about 0.1 eV, and is negative since it favours the minority spin.", "This is the lowest state found from nine collinear starts. The list's distances and energies, per Fe, are from rougher runs with fewer k-points, on the structure relaxed from parallel spins. With the two compared states relaxed and with the full k-points, the best other state whose large spins aren't parallel lies 123 meV per Fe higher. The list leaves out further states, from +220 up."]}}